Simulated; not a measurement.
{"formula": "CuAsS2", "space_group": "R-3", "property": "spin–orbit splittings at the band edges", "method": {"name": "r²SCAN with spin–orbit coupling", "program": "dft", "known_error": "In our tests on 11 semiconductors with no atom heavier than tellurium, r²SCAN's split-off energies were typically 5% under the measured ones (in Carrier and Wei, arXiv:cond-mat/0403409), while its gaps are usually too narrow, and its spin splittings have had only one test against measurement (Sakano et al., arXiv:1205.3005)."}, "notes": ["The bands, and so the gap, were made self-consistent with spin–orbit coupling, with no atom moved.", "The crystal has an inversion, which with time reversal keeps every level twofold, so no band's spins are split.", "Coordinates of k are in the reciprocal axes of the conventional cell.", "The remaining notes are on the crystal's structure and ground state.", "r²SCAN puts Cu's and Ag's filled d levels too high, so such a compound's gap is typically 0.6 to 1.1 eV too narrow, and can close."], "caution": "The crystal's structure or ground state is in some doubt; see the notes after the results.", "structure": {"cell": {"a": 13.941, "c": 9.139}, "sites": [["Cu", "18f", 0.0109, 0.2882, 0.2099], ["As", "18f", 0.0344, 0.1572, 0.8009], ["S", "18f", 0.0214, 0.429, 0.3441], ["S", "18f", 0.0348, 0.1605, 0.3259]], "relaxed_in": "r²SCAN", "starting_structure": "a calculated one from the Alexandria database"}, "values": {"r²SCAN_gap_without_the_coupling_eV": 1.09, "r²SCAN_gap_with_the_coupling_eV": 1.08, "valence_top_at": "Γ", "conduction_bottom_at": "near k = (0.56, −0.49, 0.43)", "valence_spin_splitting_meV": 0, "valence_spin_splitting_coefficient_α_eV_Å": 0, "conduction_spin_splitting_meV": 0, "conduction_spin_splitting_coefficient_α_eV_Å": 0}, "ground_state": {"method": "r²SCAN", "program": "dft", "energy_above_hull_meV_per_atom": 106, "magnetic_order": "none"}, "notes_on_the_results": {"notes": ["Without the coupling, neither edge is a threefold level that lies clear of the other bands, so no split-off energy is given.", "The remaining notes are on the crystal's structure and ground state.", "Another structure of this formula, one built by analogy with a form of CuSbS₂, in space group Pnma, lies 50 meV per atom below the crystal."]}, "run_times": {"this_property": ["r²SCAN+SOC single point with band energies (24 atoms, 3×3×3 k-mesh, with a search for the band edges over many further k-points): 42 s on 16 vCPUs (Intel Xeon)."]}}